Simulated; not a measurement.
{"formula": "K2NaHgF6", "space_group": "P2_1/c", "property": "relaxed structure and formation energy", "method": {"name": "r²SCAN", "program": "dft", "known_error": "On oxides and halides in our tests, it missed measured formation enthalpies by 0.07 eV per atom and volumes by 1% on average. Its competing phases and elements may have used any of our builds. Put on one zero, their energies agreed within 0.13 meV per atom in nine of ten, but about one magnetic run in fifty ended in another state."}, "notes": ["A learned potential took the relaxation's first steps, and DFT finished it. No distortion of lower symmetry was looked for, except any that an order of spins or orbitals brings, so the crystal may be unstable against one.", "The values with spin–orbit coupling rest on a further run, with no atom moved and the spins started along c. All the others leave it out.", "The hull is built from a list of measured and predicted phases of these elements, in the same method. Most of those were relaxed by a learned potential and then loosely by DFT, which in a few left the potential's cell as it was.", "A label such as F1 counts that element's sites, in the structure's order.", "The formation energy is relative to bcc K, bcc Na, solid Hg and F₂ molecules.", "Our list of phases has no other structure of this formula, so none was compared.", "r²SCAN can choose the wrong magnetic order, or give one to a crystal that really has none."], "caution": "Some of these results are doubtful; see the notes after them.", "structure": {"cell": {"a": 6.186, "b": 6.193, "c": 10.22, "beta": 124.78}, "sites": [["K", "4e", 0.2261, 0.0434, 0.7419], ["Na", "2a", 0, 0, 0], ["Hg", "2d", 0.5, 0, 0.5], ["F", "4e", 0.159, 0.2179, 0.4541], ["F", "4e", 0.2608, 0.7261, 0.4595], ["F", "4e", 0.3447, 0.0249, 0.2588]], "relaxed_in": "r²SCAN", "before_relaxation": {"source": "a calculated one from the Alexandria database", "space_group": "P2_1/c", "cell": {"a": 6.192, "b": 6.322, "c": 10.695, "beta": 125.06}, "sites": [["K", "4e", 0.2375, 0.0462, 0.7488], ["Na", "2a", 0, 0, 0], ["Hg", "2d", 0.5, 0, 0.5], ["F", "4e", 0.1698, 0.204, 0.4579], ["F", "4e", 0.2545, 0.714, 0.4551], ["F", "4e", 0.3385, 0.0282, 0.2553]]}}, "values": {"formation_energy_eV_per_atom": -2.343, "energy_above_hull_meV_per_atom": 0, "cohesive_energy_eV_per_atom": 3.19, "band_gap_eV": 0.29, "gap_is_direct": true, "least_direct_gap_eV": 0.29, "density_g_per_cm3": 4.29, "volume_Å3_per_atom": 16.08, "magnetic_order": "ferromagnetic", "kind_of_order_is_decided_in_this_method": false, "net_moment_μB_per_formula_unit": 1.0, "formation_energy_with_spin_orbit_eV_per_atom": -2.348, "band_gap_with_spin_orbit_eV": 0.3, "dimensions_of_bonding": 3, "is_polar": false, "nearest_neighbours_Å": {"Hg–F": 2.08, "Na–F": 2.18, "K–F": 2.62}, "neighbours": {"K": "8 F at 2.62 to 3.10 Å [3 more F at 3.55 to 3.60 Å]", "Na": "6 F (2 at 2.18, 2 at 2.27 and 2 at 2.34 Å) [NaF₆ octahedron]", "Hg": "6 F (2 at 2.08, 2 at 2.13 and 2 at 2.32 Å) [HgF₆ octahedron, uneven bonds]", "F1": "1 Na at 2.18 Å, 1 Hg at 2.32 Å and 3 K (1 at 2.62, 1 at 2.84 and 1 at 2.93 Å)", "F2": "1 Hg at 2.13 Å, 1 Na at 2.34 Å and 3 K (1 at 2.69, 1 at 2.88 and 1 at 3.10 Å)", "F3": "1 Hg at 2.08 Å, 1 Na at 2.27 Å and 2 K at 2.69 and 2.75 Å"}, "shortest_distances_of_other_pairs_Å": {"K–Na": 3.48, "K–Hg": 3.57}, "lowest_mixture_of_other_formulas": [{"formula": "K2HgF5", "space_group": "C2/c", "share_of_atoms": 0.8, "formation_energy_eV_per_atom": -2.191, "structure_is_by_analogy": true}, {"formula": "NaF", "space_group": "Fm-3m", "share_of_atoms": 0.2, "formation_energy_eV_per_atom": -2.951, "structure_is_from": "the Materials Project"}], "energy_above_that_mixture_meV_per_atom": 0}, "notes_on_the_results": {"notes": ["Through its 6 F, Na shares corners with 6 Hg. Through its 6 F, Hg shares corners with 6 Na. That count leaves out K.", "The magnetic order is undecided, since the lowest states are too close to rank with confidence.", "The gap depends on the order: in r²SCAN and on the same k-points, another state, with opposed spins and no net moment, has a gap that is 0.06 eV wider.", "The band gap is direct, at Γ. Both edges of the gap belong to the minority spin.", "Spin–orbit coupling changes the gap by at most a third, and on average narrows the direct gaps by under a third of the least one, so the bands are taken not to be inverted by it.", "In r²SCAN, a gap as narrow as this crystal's is often half the real one, or less."]}, "run_times": {"relaxation_and_ground_state": ["The learned potential PET-MAD, first guess at the structure, which DFT may not use (20 atoms): 13 s on 4 vCPUs (AMD EPYC).", "r²SCAN single point, 6 runs (20 atoms): from 11 s (36 k-points, light settings) to 27 s (36 k-points, spin-polarised) on 4 vCPUs (Intel Xeon), summing to 1.9 min.", "r²SCAN single point, 12 runs (spin-polarised): from 5 s (20 atoms, 36 k-points, light settings) to 51 s (40 atoms, 60 k-points) on 16 vCPUs, summing to 4.0 min.", "r²SCAN relaxation (20 atoms, 108 k-points, spin-polarised, 14 steps): 1.9 min on 16 vCPUs (AMD EPYC).", "r²SCAN single point with band energies, 3 runs (20 atoms, spin-polarised): from 9 s (120 k-points, bands at 5 k-points) to 29 s (120 k-points, bands at 144 k-points) on 16 vCPUs, summing to 51 s.", "r²SCAN+SOC single point with band energies, 2 runs (20 atoms, 36 k-points): 28 s (with a search for the band edges over many further k-points) and 32 s (bands at 11 k-points) on 16 vCPUs (Intel Xeon).", "Together these used 2.2 vCPU-hours."]}}